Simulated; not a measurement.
{"formula": "NaBi2SbO6", "space_group": "R3", "property": "Bader charges", "method": {"name": "r²SCAN, with Bader's analysis of the density", "program": "our DFT code", "known_error": "In our tests on over 100 crystals, our DFT code's and VASP's mean charges of an element differed by 0.01 e in the median, and by about 0.3 e at most, in perchlorates, where our DFT code's match a calculation with all the electrons."}, "notes": ["A Bader charge is not an oxidation state: in a salt it's usually smaller, and in an alloy it also counts how the atoms share the space.", "Our own script averages the atoms' charges, and gives any maximum of the density on a bond between two like atoms of a non-metal or metalloid to those atoms.", "The values leave out spin–orbit coupling.", "The remaining notes are on the crystal's structure and ground state.", "With spin–orbit coupling a gap in r²SCAN is usually too narrow, so it needn't be nearer the real one than the gap without."], "structure": {"cell": {"a": 5.812, "c": 14.586}, "sites": [["Na", "3a", 0, 0, 0], ["Bi", "3a", 0, 0, 0.2204], ["Bi", "3a", 0, 0, 0.7216], ["Sb", "3a", 0, 0, 0.5125], ["O", "9b", 0.0303, 0.7559, 0.6054], ["O", "9b", 0.0843, 0.3387, 0.1132]], "relaxed_in": "r²SCAN", "starting_structure": "a calculated one from the Alexandria database"}, "values": {"mean_charges_e": {"Na": 0.88, "Bi": 1.94, "Sb": 2.99, "O": -1.29}, "mean_basin_volumes_Å3": {"Na": 7.6, "Bi": 19.3, "Sb": 9.3, "O": 14.5}}, "ground_state": {"method": "r²SCAN", "program": "our DFT code", "energy_above_hull_meV_per_atom": 28, "magnetic_order": "none"}, "notes_on_the_results": {"notes": ["The remaining notes are on the crystal's structure and ground state.", "Without spin–orbit coupling, a wide gap in r²SCAN of an oxide of Bi is typically within about 10% of the measured edge of absorption."]}, "run_times": {"this_property": ["Our DFT code, r²SCAN single point with Bader charges (10 atoms, 320 k-points): 30 s on 4 vCPUs (Intel Xeon)."]}}